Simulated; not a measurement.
{"property": "binding energies and charge levels of a defect pair", "host": "wurtzite AlN", "formula": "AlN", "space_group": "P6_3mc", "defect": "Ga on a site of Al next to Ga on a site of Al", "symbol": "Ga_Al–Ga_Al", "method": "The defects' values and the gaps are calculated by DFT, and not measured. The main ones are the hybrid HSE06's, with PBE0's and r²SCAN's beside them where those were obtained. The program is the DFT code, a plane-wave PAW code, at 420 eV, with one mean-value k-point in each supercell. In every functional the cell is held at r²SCAN's lattice, and the host's sites and the distances between them are r²SCAN's. At each charge r²SCAN relaxed many starts in the small cell (sites, bonds made or broken, spins and random moves), and the best of those in the main cell. HSE06 then relaxed the best few at the charges that might be stable, with further starts where a carrier might settle on one atom. PBE0, whose gap is wider, relaxed HSE06's lowest states again. Charged cells have Kumagai and Oba's correction (Phys. Rev. B 89, 195205), by our own code, with the static permittivity. Band edges are the perfect crystal's in the same functional, a hybrid's from a coarse mesh plus r²SCAN's change to a fine one, and they aren't shifted to the measured gap. As a check of the size, r²SCAN's lowest structures were relaxed again in the large cell. There is no spin–orbit coupling, dispersion term or vibrational energy. Each run's spin is collinear and fixed. Open shells with no net spin were tried only on dangling bonds in a covalent crystal, or where some moments had turned over by themselves. Holes on separate anions were mostly tried only with parallel spins, so their net spin is undecided.", "known_error": "Against 60 measured levels of pairs, most of them in Si and none a deep one in an oxide, this method's HSE06 missed by 0.09 eV on average and by at most 0.42, so close levels or spins may be in the wrong order, and 14 of the 60 came out metastable or at or beyond a band's edge. Against 18 measured binding energies HSE06 missed by 0.21 eV on average and by at most 0.74, nearly always binding too strongly. Other functionals' values weren't checked against measurements. Levels in wide-gap oxides and nitrides are probably less sure, since they move with the share of exact exchange. The large cell moved about 95% of r²SCAN's levels and bindings by 0.09 eV or less, though it tends to move a layered host's further. Searching 61 defects again, with three times the random moves, found a lower state in HSE06 for 5 of them, by 0.2 to 0.5 eV, and at 7 of 183 stable charges.", "definitions": "The two parts are nearest neighbours of their kinds of site, and an interstitial lies beside its partner or on an atom beside it. A binding energy is the separate parts' energy less the pair's, so it's positive where they attract. At a fixed charge the parts share it in the cheapest way that their counted states allow, which may leave a hole (h⁺) or an electron (e⁻) to the crystal. At a given Fermi level each has its own stable charge, and electrons come and go at that level. A neutral defect is the lowest of its neutral state and its charged ones with their carriers given to the crystal, at the band's edge or self-trapped. Each charge has the lowest sites, shape and spin that were found for it, so a level may join states on unlike sites. Levels are thermodynamic. Stable charges, structures and unlabelled values are HSE06's. A level at or just beyond an edge is of a localised state, and may lie inside the real gap, above all where HSE06's is too narrow. Another functional's values are for the same charges, from its own valence band, and may lie outside its own gap. They're left out where no such state was obtained in it, or its lowest isn't counted. A state isn't counted if a carrier has over 30% of its weight spread on the far half of the atoms, so shallow, hydrogen-like levels are missing, and such a donor or acceptor shows as charged across the gap. Nor is one in which the host breaks down at an extreme charge, by joining its anions with more holes than the parts bring or by further atoms leaving their sites, though most that have a milder charge's shape do count, as do most pairs with v_O at +2. Such states weren't searched in full. A state's energy is its cell's less the perfect cell's, with its electrons exchanged at the valence band's top and no reservoir for its atoms. Its nearest atoms are in Å from its middle. An atom's moment is the spin in its share of the cell, which can be a neighbour's dangling bond's. A small v is a vacancy.", "notes_with_values_in_HSE06_unless_they_name_another_method": [], "band_gap_eV": {"HSE06": 5.6, "PBE0": 6.32, "r2SCAN": 4.88}, "binding_energies": {"at_fixed_charge": [{"reaction": "Ga_Al(0) + Ga_Al(0) → Ga_Al–Ga_Al(0)", "binding_eV": {"HSE06": -0.01, "PBE0": -0.01, "r2SCAN": 0.0, "r2SCAN_in_the_large_cell": 0.0}}], "by_fermi_level_in_HSE06": [{"fermi_level": "the valence band's top", "reaction": "Ga_Al(0) + Ga_Al(0) → Ga_Al–Ga_Al(0)", "binding_eV": {"HSE06": -0.01}}, {"fermi_level": "mid-gap", "reaction": "Ga_Al(0) + Ga_Al(0) → Ga_Al–Ga_Al(0)", "binding_eV": {"HSE06": -0.01}}, {"fermi_level": "the conduction band's bottom", "reaction": "Ga_Al(0) + Ga_Al(0) → Ga_Al–Ga_Al(0)", "binding_eV": {"HSE06": -0.01}}], "between_neutral_defects_in_HSE06": {"binding_eV": {"HSE06": -0.01}, "with_their_carriers_in_the_crystal": []}, "further_apart_in_r2SCAN": {"charge": 0, "about": "Some pairings beyond nearest neighbours, on the nearest pair's kinds of site, each relaxed once at its spin, with no search. A negative energy means that it's bound more strongly.", "pairings": [{"sites_apart_Å": 4.37, "energy_above_the_nearest_pair_eV": {"r2SCAN": -0.01}}, {"sites_apart_Å": 4.37, "energy_above_the_nearest_pair_eV": {"r2SCAN": 0.0}}]}}, "stable_charges_in_HSE06": [0], "charge_transition_levels": [], "parts_alone": {"Ga_Al": {"stable_charges_in_HSE06": [0], "charge_transition_levels": []}}, "states": [{"method": "HSE06", "charge": 1, "stable_for_fermi_levels_eV": null, "net_spin_μB": 1, "structure": "One Ga lies on a 4-fold site of Al, with 4 N at 1.93 to 1.98 Å. One Ga lies on a 4-fold site of Al, with 4 N at 1.92 to 1.97 Å. Those two atoms are 3.10 Å apart. Its largest moments, in μB, are 0.12 on N and 0.10 on N.", "energy_eV": {"HSE06": -6487.116}, "of_which_Kumagai_Oba_correction_eV": 0.246}, {"method": "HSE06", "charge": 0, "stable_for_fermi_levels_eV": [0.0, 5.6], "net_spin_μB": 0, "structure": "One Ga lies on a 4-fold site of Al, with 4 N at 1.94 Å. One Ga lies on a 4-fold site of Al, with 4 N at 1.93 to 1.95 Å. Those two atoms are 3.09 Å apart.", "energy_eV": {"HSE06": -6487.331}, "of_which_Kumagai_Oba_correction_eV": 0, "nearest_atoms": ["Ga 0.78 0.45 -1.26", "Ga -0.78 -0.45 1.26", "N 0.82 0.47 0.69", "N 2.37 -0.47 -1.86", "N -2.37 0.47 0.63", "N 0.78 2.29 -1.86", "N -0.77 -2.29 0.63", "N -0.81 -0.47 -1.86", "N -0.78 -0.45 3.20"]}, {"method": "HSE06", "charge": -1, "stable_for_fermi_levels_eV": null, "net_spin_μB": 1, "structure": "One Ga lies on a 4-fold site of Al, with 4 N at 1.98 to 2.05 Å. One Ga lies on a 4-fold site of Al, with 4 N at 1.93 to 1.95 Å. Those two atoms are 3.26 Å apart. Its largest moments, in μB, are 0.21 on Ga.", "energy_eV": {"HSE06": -6481.042}, "of_which_Kumagai_Oba_correction_eV": 0.103}, {"method": "HSE06", "charge": -2, "stable_for_fermi_levels_eV": null, "net_spin_μB": 0, "structure": "One Ga lies on a 4-fold site of Al, with 4 N at 1.90 to 1.96 Å. One Ga lies on a 4-fold site of Al, with 3 N at 2.06 to 2.09 Å. Those two atoms are 2.95 Å apart. Of the host's other atoms, these have drawn together: Al–N from 3.08 to 1.93 Å.", "energy_eV": {"HSE06": -6475.239}, "of_which_Kumagai_Oba_correction_eV": 0.609}], "search": {"charges_tried": [-2, -1, 0, 1, 2], "r2SCAN_relaxations_in_the_small_cell": 246, "r2SCAN_relaxations_in_the_main_cell": 21, "HSE06_relaxations": 10}, "host_crystal": {"lattice": "relaxed in r²SCAN", "primitive_cell_Å": ["3.1066 0.0000 0.0000", "-1.5533 2.6904 0.0000", "0.0000 0.0000 4.9785"], "atoms_Å": ["Al 0.0000 1.7936 0.0010", "Al 1.5533 0.8968 2.4902", "N 0.0000 1.7936 1.9008", "N 1.5533 0.8968 4.3900"], "static_permittivity_in_r2SCAN_xx_yy_zz": [7.7, 7.7, 9.1], "supercells": {"small": {"atoms": 72, "nearest_image_Å": 9.6}, "main": {"atoms": 160, "nearest_image_Å": 12.4, "matrix": [[-4, 0, 0], [1, -2, 2], [2, 5, 0]], "k_point": [0.188, 0.145, 0.25]}, "large": {"atoms": 320, "nearest_image_Å": 15.9}}}, "run_times": ["search of many r²SCAN relaxations, four at a time, in the small cell, 6 runs (72 atoms): 290 to 659 s each on 16 vCPUs (AMD EPYC).", "r²SCAN relaxation, in the main cell, 25 runs: 20 to 158 s each on 8 vCPUs (AMD EPYC, Intel Xeon).", "HSE06 band edges, in the primitive cell (4 atoms): 8 s on 32 vCPUs (AMD EPYC).", "r²SCAN band edges, in the primitive cell, 2 runs (4 atoms): 6 to 10 s each on 32 vCPUs (AMD EPYC).", "HSE06 relaxation, in the main cell, 11 runs: 5 to 14 s each on one H100.", "r²SCAN relaxation, in the large cell: 29 s on 32 vCPUs (AMD EPYC).", "r²SCAN relaxation, in the large cell: 4 s on one H100.", "PBE0 relaxation, in the main cell, 2 runs: 4 s each on one H100.", "PBE0 band edges, in the primitive cell (4 atoms): 9 s on 32 vCPUs (AMD EPYC)."]}